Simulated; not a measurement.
{"formula": "Y2Mo4O15", "space_group": "P2_1/c", "property": "point defect", "of": {"defect": "interstitial Mo"}, "method": {"name": "HSE06 supercell at one k-point, with the atoms held where r²SCAN left them after a search in PBEsol, and corrected for its size", "program": "VASP 6.6.1, with our DFT code for the band gap and the permittivities, and pydefect 0.10.1 for the correction"}, "notes": ["Charges from +6 to 0 were calculated, in a supercell of 84 atoms whose images lie 11.0 Å apart. There, at one mean-value k-point, away from Γ, VASP relaxed 21 defect structures with PBEsol, and then, with r²SCAN, the best at each charge that the defect held. A relaxation stops, often at its first step in the second functional, once it is predicted to gain under 4 meV more in the first or 8 meV in the second, and that gain is counted. One that runs out of steps may have up to 50 meV left. The size correction (after Kumagai and Oba) uses a static permittivity of 8.0 to 9.1 by axis.", "Each charge's spin was chosen at a k-point that splits degenerate levels, and in PBEsol unless another came close there, so a higher one may be the true one. Only its likeliest places were calculated, so a lower one may have been missed. Only the nearest neighbours are listed, so longer bonds may be left out.", "The remaining notes are on the crystal's structure and ground state.", "In a wide-gap oxide of Ti, V, Nb, Ta, Mo or W, the gap in r²SCAN is typically 0 to 15% below the measured edge of absorption, by our tests."], "caution": "Some of these results are doubtful; see the notes after them.", "structure": {"cell": {"a": 6.818, "b": 9.605, "c": 10.587, "beta": 105.27}, "sites": [["Y", "4e", 0.2892, 0.0231, 0.7246], ["Mo", "4e", 0.1196, 0.0962, 0.1551], ["Mo", "4e", 0.4195, 0.7435, 0.9893], ["O", "2a", 0, 0, 0], ["O", "4e", 0.0523, 0.0292, 0.2914], ["O", "4e", 0.1108, 0.2227, 0.6461], ["O", "4e", 0.2557, 0.6352, 0.3843], ["O", "4e", 0.2814, 0.6529, 0.0821], ["O", "4e", 0.3767, 0.0567, 0.1812], ["O", "4e", 0.3802, 0.168, 0.9006], ["O", "4e", 0.4791, 0.1266, 0.6039]], "relaxed_in": "r²SCAN", "starting_structure": "a measured one from the Crystallography Open Database"}, "values": {"host_band_gap_eV": 4.8, "stable_charges": [6, 5, 4, 3, 2, 1, 0], "further_charges_may_be_stable": true, "transition_levels": [{"charges": "+6/+5", "above_valence_band_eV": 0.08, "below_conduction_band_eV": 4.71}, {"charges": "+5/+4", "above_valence_band_eV": 1.02, "below_conduction_band_eV": 3.78}, {"charges": "+4/+3", "above_valence_band_eV": 1.59, "below_conduction_band_eV": 3.2}, {"charges": "+3/+2", "above_valence_band_eV": 3.44, "below_conduction_band_eV": 1.36}, {"charges": "+2/+1", "above_valence_band_eV": 4.21, "below_conduction_band_eV": 0.59}, {"charges": "+1/0", "above_valence_band_eV": null, "below_conduction_band_eV": null}]}, "ground_state": {"method": "r²SCAN", "program": "our DFT code", "energy_above_hull_meV_per_atom": 0, "magnetic_order": "none"}, "notes_on_the_results": {"notes": ["VASP then ran HSE06 on seven of the defect's structures and on the perfect cell, with the atoms held. Those are the states that were stable in r²SCAN or might become so, with any other spin that lay lowest in PBEsol but that neither of the two could hold, and the hybrid hasn't tested any other charge. The valence-band top is the perfect cell's highest level, moved by r²SCAN's step from its k-point to the true top, and the gap of 4.8 eV is HSE06's by our DFT code.", "As the Fermi level rises through the gap, the defect's charge goes from +6 to +5, then +4, then +3, then +2, then +1, then 0. (+6/+5) lies 0.08 eV above the valence-band top and 4.71 eV below the conduction-band bottom. (+5/+4) lies 1.02 eV above the valence-band top and 3.78 eV below the conduction-band bottom. (+4/+3) lies 1.59 eV above the valence-band top and 3.20 eV below the conduction-band bottom. (+3/+2) lies 3.44 eV above the valence-band top and 1.36 eV below the conduction-band bottom. (+2/+1) lies 4.21 eV above the valence-band top and 0.59 eV below the conduction-band bottom. (+1/0) isn't settled: at a charge of 0, a further electron may well be held like the one before it, but this method can't show by how much. It isn't known whether the defect can turn negative.", "Counting from the valence-band top, the study from r²SCAN's energies, in the same gap, has (+6/+5) at 0.38 eV; (+5/+4) at 1.17 eV; (+4/+3) at 1.69 eV; (+3/+2) at 3.25 eV; (+2/0) at 4.09 eV. Not all of that study's levels are settled.", "At a charge of +4, with two unpaired electrons and 87% of the atoms' spin on one Mo, it has 6 O at 1.98 to 2.10 Å. At a charge of +3, with three unpaired electrons and 88% of the atoms' spin on one Mo, it has 6 O at 2.08 to 2.15 Å. At a charge of +5, with one unpaired electron and 79% of the atoms' spin on one Mo, it has 6 O at 1.88 to 2.05 Å. At a charge of +2, with two unpaired electrons and 89% of the atoms' spin on one Mo, it has 6 O at 2.08 to 2.18 Å. At a charge of +6, it has 6 O at 1.87 to 1.95 Å, and 4 O atoms have moved 0.6 to 0.8 Å towards it.", "At a charge of +6, HSE06 leaves a force of 1.3 eV/Å, net of any in the perfect cell, on an atom, so that state might gain up to some tenths of an eV by relaxing. At a charge of +1 a carrier has a wide orbital, which in so small a cell gains up to 0.10 eV too much by exchange with itself, so it may be bound that much less.", "Where Mo has a partly filled d or f shell, its levels are less sure, since its structures and spins come from semilocal functionals, and a hybrid too can misplace such a shell. That near the valence-band top, and at so high a charge, (+6/+5) may not lie in the gap at all, given the error of the correction for the cell's size. At a charge of +6 the correction for the cell's size is 7.0 eV. It takes the charge as a point, and hasn't been tested here at so high a charge, so what rests on that state is less sure than usual.", "These further numbers aren't settled. By HSE06's own states, at +6, +5, +4, +3, +2, +1 and 0, (+1/0) lies 0.12 eV inside the conduction band. The energy of so spread an electron depends on the cell. At its one k-point, the perfect crystal's lowest empty level lies 0.05 eV above the conduction-band bottom, and the electron gains up to 0.10 eV by exchange with itself.", "In the study in r²SCAN, the last hole at a charge of +6 is bound hardly more deeply, if at all, than one that traps itself in the perfect crystal, which gains 0.76 eV with its self-interaction avoided. So it may belong or pass to the host, and that charge may not be stable. In such a compound of Mo, HSE06's gap may be too wide as well as too narrow, and the levels' depths err with it."], "on_the_method": {"known_error": "This sort of defect wasn't checked systematically, but donors' levels deeper than 0.1 eV were 0.3 eV from measured ones on average, and anion vacancies' 0.5 eV."}}, "run_times": {"this_property": ["Our DFT code, r²SCAN single point (42 atoms, 20 k-points): 65 s on 4 vCPUs (Intel Xeon Platinum 8259CL).", "Our DFT code, HSE06 single point with band energies (42 atoms, 12 k-points, bands at 2 k-points): 2.4 min on 32 vCPUs (AMD EPYC).", "Our DFT code, r²SCAN single point with band energies (42 atoms, 36 k-points, bands at 4 k-points): 15 s on 16 vCPUs (AMD EPYC).", "Our DFT code, r²SCAN DFPT Γ-point phonons, permittivity and Born charges with their ground state (42 atoms, 20 k-points, further k-points of its own for the field's response): 2.8 min on 16 vCPUs (AMD EPYC).", "pydefect, finite-size charge corrections, 30 runs: 2 to 4 s each on 4 vCPUs, summing to 78 s.", "Its runs, timed or not, include those on the perfect crystal, and the semilocal search for the defect's structures."]}}